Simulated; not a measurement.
{"formula": "NiCo3Se4", "space_group": "P-43m", "property": "relaxed structure and formation energy", "method": {"name": "r²SCAN", "program": "dft", "known_error": "On magnetic metals in our tests, it missed measured formation enthalpies by 0.08 eV per atom and volumes by 2% on average. Its competing phases and elements may have used any of our builds. Put on one zero, their energies agreed within 0.13 meV per atom in nine of ten, but about one magnetic run in fifty ended in another state."}, "notes": ["A learned potential took the relaxation's first steps, and DFT finished it. No distortion of lower symmetry was looked for, except any that an order of spins or orbitals brings, so the crystal may be unstable against one.", "The hull is built from a list of measured and predicted phases of these elements, in the same method. Most of those were relaxed by a learned potential and then loosely by DFT, which in a few left the potential's cell as it was.", "In our tests the cohesive energies of 22 transition metals missed by 0.4 eV per atom on average, and a compound carries its elements' errors in proportion.", "The states at the Fermi level are averaged over about 0.1 eV.", "The formation energy is relative to ferromagnetic fcc Ni, ferromagnetic fcc Co (lower in r²SCAN than its usual form) and trigonal Se.", "Our list of phases has no other structure of this formula, so none was compared.", "Without a U, r²SCAN can turn an insulating sulfide or selenide with moments into a metal, as r²SCAN did GaV₄S₈ in our tests, though most such metals had no gap in HSE06 either.", "r²SCAN can give a metal moments that are too large, or that the real one lacks, and can choose the wrong order.", "r²SCAN puts the magnetic metals Cr, Fe and Co too low in energy beside many of their compounds, so this crystal's energy above the hull may be too high."], "structure": {"cell": {"a": 5.415}, "sites": [["Ni", "1a", 0, 0, 0], ["Co", "3d", 0.5, 0, 0], ["Se", "4e", 0.2546, 0.2546, 0.2546]], "relaxed_in": "r²SCAN", "before_relaxation": {"source": "a calculated one from the Alexandria database", "space_group": "P-43m", "cell": {"a": 5.228}, "sites": [["Ni", "1a", 0, 0, 0], ["Co", "3d", 0.5, 0, 0], ["Se", "4e", 0.2625, 0.2625, 0.2625]]}}, "values": {"formation_energy_eV_per_atom": -0.246, "energy_above_hull_meV_per_atom": 73, "cohesive_energy_eV_per_atom": 3.86, "band_gap_eV": 0.0, "states_at_fermi_level_per_eV_per_atom": 0.33, "unenhanced_sommerfeld_coefficient_mJ_per_K2_per_mol_of_atoms": 0.77, "density_g_per_cm3": 5.77, "volume_Å3_per_atom": 19.84, "magnetic_order": "antiferromagnetic", "kind_of_order_is_decided_in_this_method": true, "net_moment_μB_per_formula_unit": 0.0, "dimensions_of_bonding": 3, "is_polar": false, "nearest_neighbours_Å": {"Co–Se": 2.36, "Ni–Se": 2.39}, "neighbours": {"Ni": "4 Se at 2.39 Å and 6 Co at 2.71 Å [NiSe₄ tetrahedron]", "Co": "4 Se at 2.36 Å and 2 Ni at 2.71 Å [CoSe₄ tetrahedron]", "Se": "3 Co at 2.36 Å and 1 Ni at 2.39 Å"}, "shortest_distances_of_other_pairs_Å": {"Co–Co": 3.83}, "lowest_mixture_of_other_formulas": [{"formula": "NiCo2Se4", "space_group": "Fd-3m", "share_of_atoms": 0.875, "formation_energy_eV_per_atom": -0.364, "structure_is_by_analogy": true}, {"formula": "Co", "share_of_atoms": 0.125}], "energy_above_that_mixture_meV_per_atom": 73}, "notes_on_the_results": {"notes": ["Through its 4 Se, Ni shares edges with 6 Co. Through its 4 Se, Co shares edges with 2 Ni, and corners with 8 Co (Co–Se–Co 108°).", "In its magnetic order, a distortion strains the crystal by up to 2.1% and shifts atoms by up to 0.02 Å, which is averaged out in the structure that is given. Before that averaging, 2/3 of Co has 4 Se (2 at 2.34 and 2 at 2.36 Å) and 1/3 has 4 Se at 2.37 Å."]}, "run_times": {"relaxation_and_ground_state": ["The learned potential PET-OMat, first guess at the structure, which DFT may not use (8 atoms): 11 s on 4 vCPUs (AMD EPYC).", "r²SCAN single point, 7 runs (8 atoms): from 13 s (256 k-points, light settings) to 62 s (9×9×9 k-mesh, spin-polarised) on 4 vCPUs (Intel Xeon), summing to 4.0 min.", "r²SCAN single point, 6 runs (16 atoms, spin-polarised): from 7 s (128 k-points, light settings) to 63 s (294 k-points) on 16 vCPUs, summing to 2.2 min.", "r²SCAN relaxation, 3 runs (spin-polarised): from 20 s (8 atoms, 7×7×7 k-mesh, 12 steps) to 28 s (16 atoms, 128 k-points, 6 steps) on 16 vCPUs, summing to 68 s.", "r²SCAN single point with band energies (16 atoms, 294 k-points, bands at 123 k-points, spin-polarised): 65 s on 16 vCPUs (AMD EPYC).", "Together these used 88 vCPU-minutes."]}}